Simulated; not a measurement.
{"formula": "YZn3P3", "space_group": "P6_3/mmc", "property": "orbital make-up of the electronic states", "method": {"name": "r²SCAN, with Löwdin's projections of the states", "program": "our DFT code", "known_error": "In our tests on 61 crystals, our DFT code and VASP agreed within 0.05 eV on a centre and 1 point on a share nine times in ten, but another choice of orbitals often changes a share by 10 to 60% of itself, and typically moves a centre by 0.1 eV, or by 0.3 for an early metal's d and 0.7 for a metal's p."}, "notes": ["Our DFT code projects the states on free atoms' orbitals, made orthogonal by Löwdin's method, and our own script averages over energy, so counts and shares are approximate.", "A shell's centre is the mean energy of the middle 80% of its filled states, over all its element's atoms, and its marks are the means around their 10% and 90% points. Its count includes its share of the bonds, so a formally empty shell has one too.", "In our tests against measurement (in arXiv:1505.05245 and arXiv:2007.11150), r²SCAN put the d states of Zn and Cd 1.6 to 3.2 eV too high.", "Energies are from the valence-band top, and states are counted down to −17 eV. A shell may have gaps between its marks, so its centre is a mean and needn't be a level. Weight in a distant band can pull a mark far out, and the centre too.", "The shares of the highest filled and the lowest empty state are means over any states that are degenerate with them. Those within 0.3 eV can differ, since a flatter band nearby can outweigh that state.", "The rest of the states lies in shells that aren't named, such as most elements' outer s, or in no orbital, as between the atoms. Most metals' empty p shells aren't projected on, so their neighbours' counts and shares take in part of that weight.", "The d shell of Y is wide enough to take in part of the neighbours' states, so its weight in the filled states can be too high."], "caution": "The crystal's structure or ground state is in some doubt; see the notes after the results.", "structure": {"cell": {"a": 3.972, "c": 19.798}, "sites": [["Y", "2a", 0, 0, 0], ["Zn", "2c", "1/3", "2/3", 0.25], ["Zn", "4f", "1/3", "2/3", 0.629], ["P", "2d", "1/3", "2/3", 0.75], ["P", "4f", "1/3", "2/3", 0.0848]], "relaxed_in": "r²SCAN", "starting_structure": "a calculated one from the Materials Project"}, "values": {"filled_shells": {"Y 4d": {"electrons_per_atom": 2.0, "centre_eV": null, "lower_mark_eV": null, "upper_mark_eV": -1.8}, "Zn 3d": {"electrons_per_atom": 10.0, "centre_eV": -7.52, "lower_mark_eV": -7.9, "upper_mark_eV": -6.8}, "P 3p": {"electrons_per_atom": 4.5, "centre_eV": -3.17, "lower_mark_eV": -6.3, "upper_mark_eV": -1.3}}, "shares_within_0.3_eV_of_the_valence_band_top_percent": {"P 3p": 85, "Zn 3d": 7, "Y 4d": 2, "the rest": 6}, "shares_within_0.3_eV_of_the_conduction_band_bottom_percent": {"Y 4d": 63, "P 3p": 18, "Zn 3d": 2, "the rest": 17}, "shares_of_the_highest_filled_state_percent": {"P 3p": 88, "Zn 3d": 7, "the rest": 5}, "shares_of_the_lowest_empty_state_percent": {"Y 4d": 66, "P 3p": 16, "Zn 3d": 2, "the rest": 16}}, "ground_state": {"method": "r²SCAN", "program": "our DFT code", "energy_above_hull_meV_per_atom": 0, "magnetic_order": "none"}, "notes_on_the_results": {"notes": ["Part of Y 4d lies far down, among the s bands, which pull its lower mark down to −10.4 eV, and can pull its centre too, which comes out at −4.09 eV, so neither is given as a value.", "The remaining notes are on the crystal's structure and ground state.", "In r²SCAN, a gap as narrow as this crystal's is often half the real one, or less."]}, "run_times": {"this_property": ["Our DFT code, r²SCAN single point with density of states (14 atoms, 243 k-points, 768-point k-mesh for the density of states): 12 s on 16 vCPUs (AMD EPYC)."]}}